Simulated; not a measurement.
{"material": "amorphous Hf₆₅Al₃₅ oxide", "family": "amorphous high-κ oxides", "design": {"base": "Hf", "second": "Al", "second_percent": 35, "third": null, "third_percent": 0, "fourth": null, "fourth_percent": 0, "nitrogen": 0}, "nominal_atomic_percent": {"Al": 12.39, "Hf": 23.01, "O": 64.6}, "method": "One cell of this glass, which learned potentials quenched from the melt and DFT then relaxed. One cell's values scatter about the glass's. Springs kept the hot anions from pairing. So fast a quench leaves more disorder than a real glass has, and the composition may really crystallise or unmix. VASP then calculated the cells in r²SCAN+rVV10 at one k-point, without spin. A cell counts as relaxed if no force is over 0.15 eV/Å. A learned potential proposes how the ions follow a strain or a field, and directions in which it slides are pinned. That can leave one cell's modulus a fifth too high. The moduli are Voigt's averages, an upper bound. Neighbours are counted within 1.32 times the cation's usual distance to its three nearest anions, and their means are over the cations. The mean bond length averages each kind of bond's median. The formation energy is from the elements' crystals and molecules, whose runs had their own cutoff and k-meshes, with no correction. The electrons' responses are plain r²SCAN's. The spectrum is of independent electrons on a finer mesh, with the empty bands raised by HSE06's shift. Tauc's line is fitted where α is 30,000 to 200,000 per cm, and no gap is given where it ends well below the cells' lowest transitions. The index is at 633 nm, from ε∞ in a finite field, with that spectrum's dispersion.", "check_against_measurements": {"summary": "Against measurements on dense films and bulk glasses of oxides and oxynitrides, this method's mean error, and its root-mean-square error in a change, were: density 1% low and 5% (45 cases); Young's modulus 18% low and 21% (29 cases); index 1% high and 3% (34 cases); dielectric constant κ 3% low and 37% (76 cases); Tauc gap 13% low and 23% (31 cases, and 1 with no value). Over amorphous materials of all sorts, they were 1% high and 2% for 50 bond lengths, and 1% high and 13% for 53 coordination numbers. No formation energy or thermal conductivity was compared.", "properties": {"density": {"bar": "met", "least_change_taken_as_resolved": "12%"}, "Young's modulus": {"bar": "missed, with an error in a change of 21% (23% among films), against a bar of 11% and 64% for predicting no change", "least_change_taken_as_resolved": "26%"}, "refractive index": {"bar": "missed, with an error in a change of 4.1% among films, against a bar of 3.5% and 19% for predicting no change", "least_change_taken_as_resolved": "7%"}, "dielectric constant κ": {"bar": "missed, with an error in a change of 37% (45% among films), against a bar of 15% and 90% for predicting no change", "least_change_taken_as_resolved": "57%"}, "Tauc gap": {"bar": "missed, with an error in a change of 23%, against a bar of 9% and 39% for predicting no change", "least_change_taken_as_resolved": "26%"}, "mean bond length": {"bar": "missed, with an error in a change of 2.7% among films, against a bar of 2% and 22% for predicting no change", "least_change_taken_as_resolved": "4%"}, "mean coordination number": {"bar": "missed, with an error in a change of 13% (15% among films), against a bar of 10% and 69% for predicting no change", "least_change_taken_as_resolved": "17%"}}}, "atoms_in_the_cell": {"Al": 12, "Hf": 22, "O": 62}, "density_g_per_cm3": 7.503, "youngs_modulus_gpa": 145.131, "mean_coordination": 5.618, "mean_bond_length_angstrom": 2.02, "formation_energy_ev_per_atom": -3.552, "bulk_modulus_gpa": 119.602, "shear_modulus_gpa": 55.916, "failures": [], "structure_from_the_learned_potential": {"cubic_cell_side_angstrom": 10.518, "positions_angstrom": {"Al": [[3.034, 1.395, 8.338], [8.57, 5.297, 3.131], [3.193, 4.584, 8.975], [5.273, 0.165, 10.369], [1.987, 1.04, 5.334], [0.308, 0.879, 8.166], [7.109, 4.926, 6.307], [2.744, 8.448, 0.099], [3.482, 7.337, 7.306], [1.125, 8.067, 8.073], [0.243, 3.538, 4.537], [10.354, 9.637, 6.167]], "Hf": [[0.633, 4.434, 0.803], [8.792, 1.417, 3.044], [5.302, 8.293, 1.808], [3.123, 4.873, 5.464], [0.911, 0.645, 0.742], [8.659, 7.338, 7.144], [0.05, 4.691, 7.824], [8.145, 10.101, 0.254], [5.848, 2.769, 8.626], [5.927, 9.622, 7.515], [5.449, 10.298, 4.307], [3.178, 2.545, 2.932], [5.718, 7.052, 4.746], [5.797, 3.39, 4.337], [8.518, 6.355, 0.38], [3.769, 5.452, 1.82], [6.546, 3.119, 1.284], [7.989, 1.415, 6.136], [8.923, 2.622, 9.762], [5.88, 6.275, 9.168], [10.419, 8.136, 2.056], [2.583, 8.745, 4.614]], "O": [[2.403, 1.074, 1.897], [5.001, 7.762, 8.167], [10.168, 4.447, 3.137], [2.535, 7.776, 9.027], [2.133, 8.246, 6.616], [8.99, 8.353, 0.355], [1.018, 4.383, 5.964], [9.768, 10.36, 2.01], [4.396, 5.142, 10.16], [0.163, 6.388, 0.937], [9.424, 2.358, 4.72], [9.734, 8.108, 5.712], [10.279, 2.697, 8.252], [6.936, 3.135, 5.988], [1.744, 0.979, 9.473], [6.442, 8.566, 3.563], [1.51, 2.329, 4.165], [5.202, 5.03, 5.401], [7.688, 0.419, 4.278], [7.795, 9.148, 7.286], [6.052, 4.664, 7.89], [1.294, 7.937, 3.378], [5.356, 1.951, 0.025], [7.849, 6.616, 8.998], [5.164, 8.806, 5.79], [1.225, 9.129, 0.675], [7.366, 2.821, 3.107], [9.546, 4.622, 9.898], [3.838, 3.026, 4.977], [7.096, 3.691, 9.945], [9.661, 0.618, 9.731], [6.388, 7.009, 0.487], [7.989, 1.641, 0.964], [4.033, 9.086, 3.218], [1.522, 4.579, 9.439], [7.833, 4.8, 1.559], [7.362, 5.179, 4.393], [6.067, 0.645, 6.191], [3.658, 6.932, 5.321], [6.67, 10.012, 9.438], [4.563, 0.518, 8.541], [6.389, 10.045, 1.362], [0.989, 10.142, 4.958], [2.472, 3.826, 1.35], [8.832, 5.065, 6.903], [4.964, 3.836, 2.365], [6.91, 6.727, 6.378], [1.842, 1.32, 7.046], [10.422, 2.533, 0.88], [8.835, 6.964, 2.568], [5.041, 1.562, 3.33], [3.379, 7.25, 1.179], [4.143, 9.464, 0.325], [9.704, 0.676, 6.695], [0.326, 9.559, 7.931], [0.002, 6.739, 8.069], [2.748, 4.974, 3.524], [5.155, 6.45, 2.873], [3.451, 0.157, 5.014], [3.189, 5.583, 7.503], [3.746, 3.014, 8.383], [7.598, 1.86, 8.213]]}}, "structure_relaxed_by_dft": {"cubic_cell_side_angstrom": 10.508, "positions_angstrom": {"Al": [[3.031, 1.39, 8.333], [8.555, 5.285, 3.126], [3.188, 4.569, 8.974], [5.282, 0.164, 10.354], [1.985, 1.053, 5.325], [0.306, 0.881, 8.165], [7.097, 4.922, 6.297], [2.748, 8.445, 0.104], [3.472, 7.329, 7.304], [1.122, 8.061, 8.079], [0.241, 3.544, 4.539], [10.353, 9.625, 6.164]], "Hf": [[0.627, 4.419, 0.816], [8.785, 1.441, 3.034], [5.31, 8.278, 1.8], [3.114, 4.865, 5.468], [0.896, 0.636, 0.747], [8.652, 7.329, 7.138], [0.054, 4.689, 7.829], [8.143, 10.092, 0.257], [5.857, 2.773, 8.583], [5.911, 9.611, 7.509], [5.459, 10.298, 4.291], [3.18, 2.543, 2.932], [5.69, 7.057, 4.744], [5.793, 3.39, 4.335], [8.516, 6.345, 0.371], [3.763, 5.449, 1.827], [6.527, 3.118, 1.272], [7.986, 1.412, 6.13], [8.907, 2.625, 9.754], [5.868, 6.265, 9.158], [10.401, 8.128, 2.061], [2.588, 8.75, 4.615]], "O": [[2.381, 1.072, 1.909], [5.002, 7.753, 8.148], [10.153, 4.433, 3.125], [2.543, 7.771, 9.021], [2.124, 8.246, 6.616], [8.988, 8.343, 0.353], [1.014, 4.379, 5.966], [9.745, 10.349, 2.0], [4.395, 5.122, 10.157], [0.168, 6.376, 0.944], [9.4, 2.378, 4.733], [9.739, 8.092, 5.707], [10.272, 2.693, 8.247], [6.905, 3.123, 6.016], [1.744, 0.981, 9.472], [6.449, 8.557, 3.561], [1.496, 2.333, 4.159], [5.191, 5.027, 5.395], [7.684, 0.425, 4.265], [7.787, 9.143, 7.266], [6.038, 4.675, 7.867], [1.306, 7.934, 3.37], [5.363, 1.946, 0.002], [7.833, 6.621, 8.985], [5.124, 8.811, 5.774], [1.223, 9.112, 0.674], [7.35, 2.817, 3.099], [9.535, 4.617, 9.888], [3.831, 3.019, 4.972], [7.08, 3.704, 9.915], [9.654, 0.616, 9.72], [6.38, 6.987, 0.491], [7.975, 1.649, 0.956], [4.047, 9.055, 3.22], [1.518, 4.557, 9.437], [7.833, 4.782, 1.553], [7.361, 5.138, 4.397], [6.062, 0.642, 6.179], [3.641, 6.919, 5.324], [6.672, 9.999, 9.422], [4.558, 0.504, 8.523], [6.389, 10.042, 1.364], [0.991, 10.14, 4.952], [2.466, 3.823, 1.357], [8.816, 5.053, 6.911], [4.957, 3.836, 2.369], [6.909, 6.725, 6.351], [1.842, 1.318, 7.04], [10.401, 2.521, 0.894], [8.821, 6.95, 2.562], [5.051, 1.567, 3.307], [3.395, 7.245, 1.168], [4.153, 9.452, 0.322], [9.703, 0.674, 6.688], [0.326, 9.553, 7.934], [10.506, 6.733, 8.079], [2.738, 4.955, 3.527], [5.155, 6.434, 2.875], [3.446, 0.185, 4.967], [3.184, 5.575, 7.509], [3.75, 3.007, 8.367], [7.604, 1.847, 8.21]]}}, "run_times": ["melt and quench on the learned potential PET-MAD-S 1.6 (with VASP's single points, to correct its pressure), 6 runs (96 to 99 atoms): 6,491 to 7,224 s each on 4 vCPUs (AMD EPYC).", "r²SCAN+rVV10 relaxation in VASP, 6 runs (96 to 99 atoms): 255 to 1,175 s each on 16 vCPUs (AMD EPYC, Intel Xeon).", "r²SCAN response to a field in VASP, 4 runs (96 to 99 atoms): 770 to 1,406 s each on 16 vCPUs (AMD EPYC, Intel Xeon).", "r²SCAN+rVV10 force constants in VASP, 4 runs (96 to 99 atoms): 452 to 2,033 s each on 16 vCPUs (AMD EPYC, Intel Xeon).", "r²SCAN+rVV10 elastic constants in VASP, 6 runs (96 to 99 atoms): 644 to 1,374 s each on 16 vCPUs (AMD EPYC, Intel Xeon).", "HSE06 levels in VASP, 4 runs (96 to 99 atoms): 115 to 217 s each on 16 vCPUs (AMD EPYC, Intel Xeon).", "r²SCAN optical spectrum in VASP, 4 runs (96 to 99 atoms): 685 to 769 s each on 16 vCPUs (AMD EPYC, Intel Xeon)."]}